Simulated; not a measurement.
{"formula": "InPS4", "space_group": "P-42c", "property": "effective masses", "method": {"name": "r²SCAN+rVV10 without spin–orbit coupling or phonons, as the bare bands' conductivity masses, averaged over each edge's carriers at 300 K", "program": "The DFT code and BoltzTraP2 26.3.1", "known_error": "In our tests against HSE06 with spin–orbit coupling, r²SCAN's mean masses were 8% off for the electrons of 12 semiconductors and 13% off for the holes of nine, which were mostly too light."}, "notes": ["A carrier's mass is the harmonic mean over directions.", "The distance to the next band is the least at one k-point, among the states within 0.1 eV of the edge.", "A density-of-states mass gives the effective density of states at 300 K, and can lie under the conductivity mass where a band isn't parabolic.", "The remaining notes are on the crystal's structure and ground state.", "The gap in r²SCAN+rVV10 is typically 20 to 30% too narrow, by our tests."], "caution": "The crystal's structure or ground state is in some doubt; see the notes after the results.", "structure": {"cell": {"a": 6.144, "c": 8.262}, "sites": [["In", "2a", 0, 0, 0.25], ["P", "2b", 0.5, 0, 0.25], ["S", "8n", 0.1942, 0.2989, 0.6104]], "relaxed_in": "r²SCAN+rVV10", "starting_structure": "a guess, made by putting other elements into another crystal's structure, and relaxing or resizing it with learned potentials"}, "values": {"electron_mass_mₑ": 0.9, "electron_masses_by_direction_mₑ": {"in the ab plane": 1.1, "along c": 0.7}, "electron_density_of_states_mass_mₑ": 0.88, "effective_density_of_conduction_states_at_300_K_per_cm3": 2.1e+19, "conduction_bottom_at": "Γ", "distance_to_the_next_conduction_band_eV": 0.61, "hole_mass_mₑ": 2.5, "hole_masses_by_direction_mₑ": {"in the ab plane": 2.6, "along c": 2.4}, "hole_density_of_states_mass_mₑ": 2.0, "effective_density_of_valence_states_at_300_K_per_cm3": 7.3e+19, "valence_top_at": "M", "distance_to_the_next_valence_band_eV": 0.18}, "ground_state": {"method": "r²SCAN+rVV10", "program": "dft", "energy_above_hull_meV_per_atom": 59, "magnetic_order": "none"}, "notes_on_the_results": {"notes": ["The remaining notes are on the crystal's structure and ground state.", "Another structure of this formula, a measured one (COD 2106498) in space group I-4, lies 58 meV per atom below the crystal."]}, "run_times": {"this_property": ["r²SCAN+rVV10 single point with band energies (12 atoms, 36 k-points, bands at 30 k-points): 28 s on 4 vCPUs (Intel Xeon).", "r²SCAN+rVV10 single point with band energies, 4 runs (12 atoms, 36 k-points): from 6 s (bands at 60 k-points) to 29 s (bands at 320 k-points) on 16 vCPUs (Intel Xeon), summing to 73 s.", "BoltzTraP2, band interpolation and Boltzmann transport (12 atoms, 6 bands, 240 irreducible k-points): 4 s on 4 vCPUs (Intel Xeon).", "Together these used 22 vCPU-minutes."]}}